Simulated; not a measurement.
{"formula": "Mn(CH4O)2(C10H15ON4)2(PF6)", "space_group": "P-1", "property": "a calculation that gave no result", "of": {"calculation": "an absorption spectrum", "settings": {"gap": "HSE06", "wavelength": 589, "thickness": 500}}, "method": {"name": "an absorption spectrum, for the crystal as relaxed in r²SCAN+rVV10", "program": "dft"}, "notes": ["The remaining notes are on the crystal's structure and ground state.", "Without a U, the gap in r²SCAN+rVV10 of a compound with moments on an open d shell can be several times too narrow.", "r²SCAN+rVV10 can choose the wrong magnetic order, or give one to a crystal that really has none."], "caution": "The crystal's structure or ground state is in some doubt; see the notes after the results.", "structure": {"cell": {"a": 7.18, "b": 7.731, "c": 13.219, "alpha": 76.33, "beta": 77.8, "gamma": 81.37}, "sites": [["N", "2i", 0.1434, 0.784, 0.1755], ["N", "2i", 0.2119, 0.1157, 0.0253], ["N", "2i", 0.337, 0.8317, 0.2721], ["N", "2i", 0.4624, 0.136, 0.0975], ["H", "2i", 0.0311, 0.1026, 0.6339], ["H", "2i", 0.0377, 0.2957, 0.5319], ["H", "2i", 0.0504, 0.8063, 0.7741], ["H", "2i", 0.0765, 0.5355, 0.6302], ["H", "2i", 0.1103, 0.4743, 0.7624], ["H", "2i", 0.1212, 0.862, 0.4605], ["H", "2i", 0.1713, 0.3136, 0.6817], ["H", "2i", 0.1333, 0.6637, 0.8862], ["H", "2i", 0.2164, 0.4442, 0.1564], ["H", "2i", 0.2489, 0.3413, 0.8975], ["H", "2i", 0.2528, 0.4462, 0.4568], ["H", "2i", 0.2626, 0.3485, 0.2855], ["H", "2i", 0.2981, 0.7359, 0.766], ["H", "2i", 0.3248, 0.9176, 0.8652], ["H", "2i", 0.3858, 0.9202, 0.3035], ["H", "2i", 0.414, 0.5013, 0.1979], ["H", "2i", 0.3784, 0.6173, 0.4694], ["H", "2i", 0.463, 0.5018, 0.3653], ["H", "2i", 0.4381, 0.6362, 0.0149], ["Mn", "1a", 0, 0, 0], ["C", "2i", 0.0692, 0.4261, 0.7], ["C", "2i", 0.0571, 0.7968, 0.4137], ["C", "2i", 0.1348, 0.6234, 0.2638], ["C", "2i", 0.1674, 0.7749, 0.8186], ["C", "2i", 0.2149, 0.697, 0.3451], ["C", "2i", 0.2671, 0.8896, 0.1822], ["C", "2i", 0.2658, 0.47, 0.2235], ["C", "2i", 0.3005, 0.2599, 0.9662], ["C", "2i", 0.315, 0.0452, 0.1031], ["C", "2i", 0.3348, 0.5569, 0.4128], ["C", "2i", 0.4549, 0.2708, 0.0109], ["P", "1f", 0.5, 0, 0.5], ["O", "2i", 0.0848, 0.7798, 0.0861], ["O", "2i", 0.1891, 0.9306, 0.8533], ["F", "2i", 0.3499, 0.0904, 0.421], ["F", "2i", 0.3496, 0.8607, 0.5671], ["F", "2i", 0.4081, 0.1385, 0.5762]], "relaxed_in": "r²SCAN+rVV10", "starting_structure": "a measured one from the Crystallography Open Database"}, "ground_state": {"method": "r²SCAN+rVV10", "program": "dft", "energy_above_hull_meV_per_atom": 227, "magnetic_order": "ferromagnetic", "kind_of_order_is_decided_in_this_method": false}, "notes_on_the_results": {"notes": ["The electrons settled in another state when the spectrum was calculated.", "The remaining notes are on the crystal's structure and ground state.", "Its volume ends 8% smaller than in the measured structure from which it began. The calculation leaves out thermal and zero-point expansion.", "The magnetic order is undecided, since the lowest states are too close to rank with confidence. The spins lie 7.2 Å or more apart and hardly couple, so they would be paramagnetic at all but the lowest temperatures."]}, "run_times": {"this_calculation": ["r²SCAN+rVV10 single point with independent-particle optics (80 atoms, 72 k-points, 36-point k-mesh for the optics, 311 bands, k·p interpolation between the k-points, spin-polarised): 2.4 min on 16 vCPUs (AMD EPYC).", "r²SCAN+rVV10 single point with independent-particle optics (80 atoms, 72 k-points, 1 k-point for the optics, 106 empty bands, spin-polarised): 4.3 min on 16 vCPUs (AMD EPYC).", "Together these used 1.8 vCPU-hours."]}}